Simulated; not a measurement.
{"formula": "YCuAu", "space_group": "Cmcm", "property": "electric field gradients and quadrupole couplings", "method": {"name": "r²SCAN", "program": "dft", "known_error": "These runs use's own PAW data, which differ from the ground state's."}, "notes": ["The gradients are for atoms at rest. Vzz is the tensor's principal value of largest size. A coupling is the size of eQVzz/h, for the isotope's tabulated quadrupole moment Q (Stone, IAEA, INDC(NDS)-0833, 2021).", "Spin–orbit coupling is left out, which can move the gradients at and beside Au. In our tests it moved some heavy elements' by next to nothing, and Bi's in Bi₂Se₃ by over half."], "caution": "Some of these results are doubtful; see the notes after them.", "values": {"sites": {"Y": {"Vzz_1e21_V_per_m2": 1.28, "asymmetry": 0.74}, "Cu": {"Vzz_1e21_V_per_m2": 5.71, "asymmetry": 0.81, "isotope": "63Cu", "quadrupole_coupling_size_MHz": 30.4, "highest_NQR_line_MHz": 16.8}, "Au": {"Vzz_1e21_V_per_m2": -18.1, "asymmetry": 0.01, "Vzz_axis": "along b (towards a neighbouring Cu)", "isotope": "197Au", "quadrupole_coupling_size_MHz": 239, "highest_NQR_line_MHz": 120}}}, "structure": {"cell": {"a": 3.683, "b": 16.456, "c": 3.889}, "sites": [["Y", "4c", 0, 0.1138, 0.25], ["Cu", "4c", 0, 0.4595, 0.25], ["Au", "4c", 0, 0.2981, 0.25]], "relaxed_in": "r²SCAN", "starting_structure": "a calculated one from the Alexandria database"}, "ground_state": {"method": "r²SCAN", "program": "dft", "energy_above_hull_meV_per_atom": 68, "magnetic_order": "none"}, "notes_on_the_results": {"notes": ["By Löwdin's projections in the DFT code, Au's d orbitals hold 9.65 electrons, and dxy + dx²−y² − (dxz + dyz)/2 − dz² is +0.02, with z along the axis of Vzz. These counts move charge from anions to cations, so they compare only between sites with like neighbours, and to about 0.03 electron. A positive imbalance makes Vzz more positive, but uneven p orbitals, which aren't counted, often outweigh it.", "The gradient at Au is less sure than the known error says. Those of linear gold(I) were 11 to 38% too small, and those of square-planar gold(III) up to 1.9 mm/s off, most of all where the measured one is near zero.", "At Y and Cu, a coarser mesh of k-points may change the gradient by up to a quarter, or by 0.04 × 10²¹ V/m² where it is small.", "Where the asymmetry is near 1, Vzz's sign and axis say little."]}, "run_times": {"this_property": ["r²SCAN single point with electric field gradients (6 atoms, 3,500 k-points): 4.0 min on 4 vCPUs (Intel Xeon).", "r²SCAN single point with electric field gradients on a coarser k-mesh as a check (6 atoms, 1,600 k-points): 57 s on 4 vCPUs (Intel Xeon).", "r²SCAN single point (6 atoms, 720 k-points): 23 s on 4 vCPUs (AMD EPYC).", "Together these used 21 vCPU-minutes."]}}